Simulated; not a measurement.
{"formula": "AgBO2", "space_group": "I-42d", "property": "effective masses", "method": {"name": "r²SCAN without spin–orbit coupling or phonons, as the bare bands' conductivity masses, averaged over each edge's carriers at 300 K", "program": "The DFT code and BoltzTraP2 26.3.1", "known_error": "We have no test on bands as narrow as its holes', whose masses depend strongly on the functional, and whose real carriers often hop as small polarons, while in our tests the electrons' masses of 12 semiconductors were 8% off HSE06's."}, "notes": ["A carrier's mass is the harmonic mean over directions.", "The distance to the next band is the least at one k-point, among the states within 0.1 eV of the edge.", "Coordinates of k are in the reciprocal axes of the conventional cell.", "The remaining notes are on the crystal's structure and ground state.", "r²SCAN puts Cu's and Ag's filled d levels too high, so such a compound's gap is typically 0.8 to 1.5 eV too narrow, and can close."], "caution": "The crystal's structure or ground state is in some doubt; see the notes after the results.", "values": {"electron_mass_mₑ": 0.49, "electron_masses_by_direction_mₑ": {"in the ab plane": 0.46, "along c": 0.56}, "electron_density_of_states_mass_mₑ": 0.49, "effective_density_of_conduction_states_at_300_K_per_cm3": 8.5e+18, "conduction_bottom_at": "Γ", "distance_to_the_next_conduction_band_eV": "over 5", "hole_mass_mₑ": 3.3, "hole_masses_by_direction_mₑ": {"in the ab plane": 3.4, "along c": 3.0}, "hole_density_of_states_mass_mₑ": 9.8, "effective_density_of_valence_states_at_300_K_per_cm3": 7.7e+20, "valence_top_at": "near k = (0.38, 0.38, 0)", "distance_to_the_next_valence_band_eV": 0.0}, "structure": {"cell": {"a": 4.671, "c": 6.761}, "sites": [["Ag", "4a", 0, 0, 0], ["B", "4b", 0, 0, 0.5], ["O", "8d", 0.4108, 0.25, 0.125]], "relaxed_in": "r²SCAN", "starting_structure": "a guess, made by putting other elements into a known structure and scaling its cell"}, "ground_state": {"method": "r²SCAN", "program": "dft", "energy_above_hull_meV_per_atom": 133, "magnetic_order": "none"}, "notes_on_the_results": {"notes": ["Electrons, whose edge lies at Γ: 0.46 mₑ in the ab plane and 0.56 along c, with a harmonic mean of 0.49. Their density-of-states mass, with all bands and valleys, is 0.49 mₑ. At the edge's own wavevector, the next band lies 5.22 eV higher. Among the states within 0.1 eV of the edge, that vertical distance falls to about 5.08 eV.", "The remaining notes are on the crystal's structure and ground state.", "The crystal's relaxation moved far from the starting structure.", "Another structure of this formula, one from the Materials Project in space group Pbcn, lies 133 meV per atom below the crystal."]}, "run_times": {"this_property": ["r²SCAN single point with band energies, 7 runs (8 atoms, 5×5×5 k-mesh): from 4 s (bands at 34 k-points) to 15 s (bands at 214 k-points) on 4 vCPUs (AMD EPYC), summing to 67 s.", "BoltzTraP2, band interpolation and Boltzmann transport (8 atoms, 4 bands, 568 irreducible k-points): 47 s on 4 vCPUs (Intel Xeon).", "Together these used 7.6 vCPU-minutes."]}}